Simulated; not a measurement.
{"formula": "CdInPSe", "space_group": "R3m", "property": "point defect", "of": {"defect": "Sn on In's site"}, "method": {"name": "HSE06 supercell at one k-point, with the atoms held where r²SCAN+rVV10 left them after a search in PBEsol, and corrected for its size", "program": "VASP 6.6.1, with our DFT code for the band gap and the permittivities, and pydefect 0.10.1 for the correction"}, "notes": ["Charges from +1 to −1 were calculated, in a supercell of 48 atoms whose images lie 11.2 Å apart. There, at one mean-value k-point, away from Γ, VASP relaxed eleven defect structures with PBEsol, and then, with r²SCAN+rVV10, the best at each charge that the defect held. A relaxation stops, often at its first step in the second functional, once it is predicted to gain under 4 meV more in the first or 8 meV in the second, and that gain is counted. One that runs out of steps may have up to 50 meV left. The size correction (after Kumagai and Oba) uses a static permittivity of 11.3 to 11.4 by axis.", "Only the nearest neighbours are listed, so longer bonds may be left out.", "A shallow level's depth isn't the hybrid's own, since the model takes its mass and permittivity from the study in r²SCAN."], "caution": "The crystal's structure or ground state is in some doubt; see the notes after the results.", "structure": {"cell": {"a": 4.211, "c": 20.953}, "sites": [["Cd", "3a", 0, 0, 0], ["In", "3a", 0, 0, 0.4903], ["P", "3a", 0, 0, 0.1207], ["Se", "3a", 0, 0, 0.6165]], "relaxed_in": "r²SCAN+rVV10", "starting_structure": "a calculated one, made by putting other elements into a structure from the Materials Project or the Crystallography Open Database and relaxing it with the learned potential PET-OMat"}, "values": {"host_band_gap_eV": 1.36, "stable_charges": [1, 0], "transition_levels": [{"charges": "+1/0", "above_valence_band_eV": 1.35, "below_conduction_band_eV": 0.01, "kind": "shallow donor"}]}, "ground_state": {"method": "r²SCAN+rVV10", "program": "our DFT code", "energy_above_hull_meV_per_atom": 18, "magnetic_order": "none"}, "notes_on_the_results": {"notes": ["VASP then ran HSE06 on two of the defect's structures and on the perfect cell, with the atoms held. Those are the states that were stable in r²SCAN or might become so, and the hybrid hasn't tested any other charge. The valence-band top is the perfect cell's highest level, moved by r²SCAN's step from its k-point to the true top, and the gap of 1.4 eV is HSE06's by our DFT code.", "As the Fermi level rises through the gap, the defect's charge goes from +1 to 0. (+1/0) is shallow: no deeper state of its electron was found, and a hydrogen-like model with a calculated band mass of 0.098 free-electron masses binds it by roughly 0.01 eV. No negative state was found to be stable in the gap.", "Counting from the valence-band top, the study from r²SCAN+rVV10's energies, in the same gap, has (+1/0) shallow, about 0.01 eV from the conduction-band bottom by a hydrogen-like model.", "At a charge of +1, it has 3 P at 2.52 Å and 1 Se at 2.61 Å, where In had 3 P at 2.55 Å and 1 Se at 2.64 Å.", "The remaining notes are on the crystal's structure and ground state.", "At its size, the gap in r²SCAN+rVV10 is typically 20 to 40% too narrow, by our tests, and can be under half the real one."], "on_the_method": {"known_error": "Twenty donors' levels were 0.13 eV from measured ones on average, but the eight deeper than 0.1 eV were 0.3 off and the worst 1.2."}}, "run_times": {"this_property": ["Our DFT code, r²SCAN single point, 2 runs (4 atoms): 6 s (108 k-points) and 8 s (392 k-points) on 4 vCPUs (AMD EPYC).", "Our DFT code, r²SCAN single point with band energies, 5 runs (4 atoms): from 7 s (242 k-points, bands at 12 k-points) to 17 s (242 k-points, bands at 150 k-points) on 4 vCPUs (AMD EPYC), summing to 50 s.", "Our DFT code, HSE06 single point with band energies (4 atoms, 196 k-points, bands at 1 k-point): 36 s on 16 vCPUs (AMD EPYC).", "Our DFT code, r²SCAN DFPT Γ-point phonons, permittivity and Born charges with their ground state (4 atoms, 242 k-points, 1,323-point k-mesh for the density and further k-points of its own for the field's response): 41 s on 16 vCPUs (AMD EPYC).", "pydefect, finite-size charge corrections, 15 runs: 2 to 4 s each on 4 vCPUs, summing to 39 s.", "Its runs, timed or not, include those on the perfect crystal, and the semilocal search for the defect's structures."]}}